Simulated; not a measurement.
{"material": "amorphous Si₆₃Al₃₇ oxynitride with 19% N", "family": "silicate glasses and oxynitrides", "design": {"base": "Al", "second": "Si", "second_percent": 63, "third": null, "third_percent": 0, "fourth": null, "fourth_percent": 0, "nitrogen": 19}, "nominal_atomic_percent": {"Al": 13.92, "N": 11.85, "O": 50.52, "Si": 23.71}, "method": "One cell of this glass, which learned potentials quenched from the melt and DFT then relaxed. One cell's values scatter about the glass's. Springs kept the hot anions from pairing. So fast a quench leaves more disorder than a real glass has, and the composition may really crystallise or unmix. VASP then calculated the cells in r²SCAN+rVV10 at one k-point, without spin. A cell counts as relaxed if no force is over 0.15 eV/Å. A learned potential proposes how the ions follow a strain or a field, and directions in which it slides are pinned. That can leave one cell's modulus a fifth too high. The moduli are Voigt's averages, an upper bound. Neighbours are counted within 1.32 times the cation's usual distance to its three nearest anions, and their means are over the cations. The mean bond length averages each kind of bond's median. The formation energy is from the elements' crystals and molecules, whose runs had their own cutoff and k-meshes, with no correction. The electrons' responses are plain r²SCAN's. The spectrum is of independent electrons on a finer mesh, with the empty bands raised by HSE06's shift. Tauc's line is fitted where α is 30,000 to 200,000 per cm, and no gap is given where it ends well below the cells' lowest transitions. The index is at 633 nm, from ε∞ in a finite field, with that spectrum's dispersion.", "check_against_measurements": {"summary": "Against measurements on dense films and bulk glasses of oxides and oxynitrides, this method's mean error, and its root-mean-square error in a change, were: density 1% low and 5% (45 cases); Young's modulus 18% low and 21% (29 cases); index 1% high and 3% (34 cases); dielectric constant κ 3% low and 37% (76 cases); Tauc gap 13% low and 23% (31 cases, and 1 with no value). Over amorphous materials of all sorts, they were 1% high and 2% for 50 bond lengths, and 1% high and 13% for 53 coordination numbers. No formation energy or thermal conductivity was compared.", "properties": {"density": {"bar": "met", "least_change_taken_as_resolved": "12%"}, "Young's modulus": {"bar": "missed, with an error in a change of 21% (23% among films), against a bar of 11% and 64% for predicting no change", "least_change_taken_as_resolved": "26%"}, "refractive index": {"bar": "missed, with an error in a change of 4.1% among films, against a bar of 3.5% and 19% for predicting no change", "least_change_taken_as_resolved": "7%"}, "dielectric constant κ": {"bar": "missed, with an error in a change of 37% (45% among films), against a bar of 15% and 90% for predicting no change", "least_change_taken_as_resolved": "45%"}, "Tauc gap": {"bar": "missed, with an error in a change of 23%, against a bar of 9% and 39% for predicting no change", "least_change_taken_as_resolved": "26%"}, "mean bond length": {"bar": "missed, with an error in a change of 2.7% among films, against a bar of 2% and 22% for predicting no change", "least_change_taken_as_resolved": "4%"}, "mean coordination number": {"bar": "missed, with an error in a change of 13% (15% among films), against a bar of 10% and 69% for predicting no change", "least_change_taken_as_resolved": "17%"}}}, "atoms_in_the_cell": {"Al": 14, "N": 12, "O": 51, "Si": 24}, "density_g_per_cm3": 2.772, "youngs_modulus_gpa": 116.26, "mean_coordination": 4.105, "mean_bond_length_angstrom": 1.718, "formation_energy_ev_per_atom": -2.612, "bulk_modulus_gpa": 71.983, "shear_modulus_gpa": 47.229, "failures": [], "structure_from_the_learned_potential": {"cubic_cell_side_angstrom": 10.717, "positions_angstrom": {"Al": [[9.172, 3.964, 7.981], [0.569, 6.84, 2.86], [5.6, 5.237, 3.425], [4.971, 6.023, 6.467], [9.307, 3.976, 0.433], [5.012, 0.71, 5.62], [4.429, 2.488, 2.735], [2.177, 6.224, 6.038], [6.169, 5.395, 9.432], [5.87, 8.245, 2.06], [1.071, 4.957, 0.916], [7.908, 6.144, 1.695], [7.502, 7.029, 5.211], [6.981, 2.235, 7.727]], "N": [[7.74, 8.546, 1.529], [0.899, 7.429, 9.379], [7.98, 8.599, 4.28], [5.943, 3.455, 2.971], [5.899, 6.486, 8.004], [9.428, 5.843, 8.226], [3.54, 2.988, 8.83], [4.402, 8.722, 3.252], [0.438, 2.776, 4.285], [8.234, 4.441, 1.725], [7.462, 1.954, 0.868], [3.119, 8.141, 9.997]], "O": [[2.87, 3.178, 3.071], [4.457, 0.927, 3.883], [10.323, 5.381, 10.668], [9.773, 0.431, 4.477], [4.388, 4.389, 6.502], [9.427, 7.745, 10.45], [3.735, 7.016, 5.509], [4.123, 0.053, 9.949], [1.924, 4.808, 5.051], [6.605, 0.055, 5.55], [8.599, 2.329, 3.242], [5.447, 8.671, 0.396], [0.054, 0.844, 2.242], [2.225, 0.621, 8.091], [2.819, 6.217, 7.73], [2.425, 8.743, 7.468], [0.143, 3.168, 0.843], [4.973, 4.818, 10.528], [0.88, 5.004, 2.702], [1.871, 1.208, 0.189], [2.056, 10.245, 3.347], [9.415, 6.838, 2.674], [8.887, 6.112, 5.552], [10.333, 1.678, 6.672], [3.607, 10.513, 5.995], [8.805, 3.297, 9.595], [5.103, 9.058, 8.413], [1.925, 2.766, 6.68], [9.834, 1.048, 10.318], [1.327, 6.874, 1.226], [0.822, 2.637, 9.085], [1.892, 7.411, 3.858], [8.113, 3.173, 6.912], [3.87, 0.194, 1.701], [0.919, 10.224, 6.09], [4.014, 5.953, 3.161], [10.425, 8.988, 2.874], [1.272, 9.441, 0.916], [5.339, 1.962, 6.9], [6.119, 5.968, 5.054], [8.967, 10.024, 6.55], [6.985, 8.331, 6.523], [7.456, 8.61, 9.146], [10.475, 4.253, 6.661], [6.086, 3.708, 8.502], [0.577, 6.839, 6.322], [6.433, 6.568, 2.549], [7.498, 1.099, 8.908], [7.266, 6.413, 10.619], [2.447, 4.435, 0.128], [4.121, 2.436, 0.715]], "Si": [[1.623, 8.052, 0.116], [2.325, 10.224, 6.901], [3.527, 7.317, 3.859], [6.358, 8.087, 8.068], [0.787, 10.107, 2.335], [7.683, 9.613, 5.625], [4.715, 3.348, 7.641], [3.451, 0.95, 0.361], [4.474, 9.166, 9.924], [10.163, 6.608, 9.537], [1.632, 3.934, 3.746], [3.794, 3.768, 10.39], [2.371, 7.543, 8.531], [0.454, 2.908, 5.983], [8.263, 1.662, 10.207], [3.681, 10.282, 3.184], [0.462, 1.927, 10.529], [10.034, 5.939, 6.629], [8.855, 8.427, 2.837], [10.035, 1.693, 3.484], [10.2, 0.202, 6.011], [7.841, 8.017, 10.59], [7.466, 3.0, 2.188], [2.125, 2.234, 8.198]]}}, "structure_relaxed_by_dft": {"cubic_cell_side_angstrom": 10.685, "positions_angstrom": {"Al": [[9.099, 3.98, 7.889], [0.553, 6.793, 2.856], [5.577, 5.205, 3.374], [4.967, 6.018, 6.412], [9.095, 3.807, 0.492], [5.033, 0.666, 5.707], [4.382, 2.373, 2.734], [2.185, 6.172, 5.998], [6.143, 5.41, 9.397], [5.867, 8.218, 2.051], [0.927, 4.89, 0.891], [7.93, 6.125, 1.717], [7.477, 7.021, 5.158], [6.955, 2.224, 7.686]], "N": [[7.719, 8.573, 1.518], [0.887, 7.297, 9.362], [7.959, 8.613, 4.27], [5.875, 3.406, 2.918], [5.882, 6.48, 7.955], [9.358, 5.84, 8.164], [3.505, 3.052, 8.759], [4.392, 8.736, 3.202], [0.389, 2.752, 4.26], [8.287, 4.454, 1.939], [7.735, 2.209, 0.795], [3.099, 8.057, 9.974]], "O": [[2.832, 3.112, 3.028], [4.462, 0.929, 4.033], [10.12, 5.318, 10.661], [9.76, 0.375, 4.49], [4.423, 4.374, 6.429], [9.404, 7.75, 10.399], [3.722, 7.004, 5.465], [4.094, 0.005, 10.056], [1.917, 4.762, 5.014], [6.665, 0.107, 5.645], [8.473, 2.186, 3.305], [5.438, 8.608, 0.394], [0.017, 0.839, 2.223], [2.296, 0.61, 8.085], [2.829, 6.139, 7.683], [2.385, 8.669, 7.488], [0.084, 3.132, 0.823], [4.871, 4.929, 10.44], [0.844, 4.964, 2.688], [1.866, 1.204, 0.25], [2.077, 10.265, 3.292], [9.384, 6.863, 2.67], [8.876, 6.115, 5.489], [10.283, 1.664, 6.669], [3.671, 10.356, 6.03], [8.854, 3.245, 9.467], [5.071, 9.051, 8.401], [1.92, 2.71, 6.611], [9.857, 0.967, 10.203], [1.244, 6.82, 1.215], [0.851, 2.608, 9.047], [1.882, 7.415, 3.811], [8.05, 3.164, 6.824], [3.96, 0.549, 1.861], [0.98, 10.212, 6.075], [4.006, 5.956, 3.108], [10.404, 8.991, 2.86], [1.292, 9.397, 0.897], [5.303, 1.95, 6.931], [6.105, 5.954, 5.002], [9.009, 9.927, 6.583], [6.962, 8.317, 6.496], [7.425, 8.59, 9.115], [10.443, 4.246, 6.63], [6.084, 3.715, 8.496], [0.601, 6.822, 6.284], [6.427, 6.56, 2.527], [7.451, 1.065, 8.867], [7.274, 6.378, 10.598], [2.333, 4.457, 0.08], [4.113, 2.533, 0.605]], "Si": [[1.596, 7.977, 0.113], [2.362, 10.148, 6.92], [3.514, 7.316, 3.812], [6.325, 8.08, 8.034], [0.794, 10.091, 2.3], [7.711, 9.594, 5.644], [4.712, 3.371, 7.612], [3.457, 1.036, 0.388], [4.436, 9.095, 9.915], [10.078, 6.539, 9.521], [1.606, 3.885, 3.708], [3.71, 3.852, 10.31], [2.351, 7.439, 8.517], [0.434, 2.889, 5.956], [8.333, 1.653, 10.071], [3.705, 10.312, 3.239], [0.47, 1.912, 10.483], [10.007, 5.948, 6.587], [8.836, 8.454, 2.827], [9.966, 1.646, 3.491], [10.207, 0.175, 6.024], [7.819, 8.01, 10.563], [7.45, 3.024, 2.272], [2.137, 2.227, 8.143]]}}, "run_times": ["melt and quench on the learned potential PET-MAD-S 1.6 (with VASP's single points, to correct its pressure), 6 runs (101 atoms): 2,786 to 7,246 s each on 4 vCPUs (AMD EPYC, Intel Xeon).", "r²SCAN+rVV10 relaxation in VASP, 6 runs (101 atoms): 277 to 835 s each on 16 vCPUs (AMD EPYC, Intel Xeon).", "r²SCAN response to a field in VASP, 4 runs (101 atoms): 467 to 1,334 s each on 16 vCPUs (AMD EPYC, Intel Xeon).", "r²SCAN+rVV10 force constants in VASP, 4 runs (101 atoms): 384 to 692 s each on 16 vCPUs (AMD EPYC, Intel Xeon).", "r²SCAN+rVV10 elastic constants in VASP, 6 runs (101 atoms): 530 to 1,155 s each on 16 vCPUs (AMD EPYC, Intel Xeon).", "HSE06 levels in VASP, 4 runs (101 atoms): 84 to 201 s each on 16 vCPUs (AMD EPYC, Intel Xeon).", "r²SCAN optical spectrum in VASP, 4 runs (101 atoms): 309 to 611 s each on 16 vCPUs (AMD EPYC, Intel Xeon)."]}